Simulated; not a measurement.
{"formula": "BaMg2NiIn", "space_group": "P4/mmm", "property": "relaxed structure and formation energy", "method": {"name": "r²SCAN", "program": "dft", "known_error": "On magnetic metals in our tests, it missed measured formation enthalpies by 0.08 eV per atom and volumes by 2% on average. Its competing phases and elements may have used any of our builds. Put on one zero, their energies agreed within 0.13 meV per atom in nine of ten, but about one magnetic run in fifty ended in another state."}, "notes": ["A learned potential took the relaxation's first steps, and DFT finished it. No distortion of lower symmetry was looked for, except any that an order of spins or orbitals brings, so the crystal may be unstable against one.", "The hull is built from a list of measured and predicted phases of these elements, in the same method. Most of those were relaxed by a learned potential and then loosely by DFT, which in a few left the potential's cell as it was.", "In our tests the cohesive energies of 22 transition metals missed by 0.4 eV per atom on average, and a compound carries its elements' errors in proportion.", "The states at the Fermi level are averaged over about 0.1 eV.", "Our list of phases has no other structure of this formula, so none was compared.", "r²SCAN can give a metal moments that are too large, or that the real one lacks, and can choose the wrong order."], "values": {"formation_energy_eV_per_atom": -0.221, "energy_above_hull_meV_per_atom": 101, "cohesive_energy_eV_per_atom": 2.72, "band_gap_eV": 0.0, "states_at_fermi_level_per_eV_per_atom": 0.33, "unenhanced_sommerfeld_coefficient_mJ_per_K2_per_mol_of_atoms": 0.77, "density_g_per_cm3": 4.66, "volume_Å3_per_atom": 25.59, "magnetic_order": "ferromagnetic", "kind_of_order_is_decided_in_this_method": true, "net_moment_μB_per_formula_unit": 0.89, "dimensions_of_bonding": 3, "is_polar": false, "nearest_neighbours_Å": {"Ni–In": 2.5, "Mg–Ni": 2.53, "Ba–Mg": 3.56}, "neighbours": {"Ba": "8 Mg at 3.56 Å and 4 In at 3.58 Å [cuboctahedron]", "Mg": "2 Ni at 2.53 Å (180° apart), 4 Ba at 3.56 Å and 4 In at 3.56 Å", "Ni": "2 In at 2.50 Å and 4 Mg at 2.53 Å", "In": "2 Ni at 2.50 Å (180° apart), 8 Mg at 3.56 Å and 4 Ba at 3.58 Å"}, "shortest_distances_of_other_pairs_Å": {"Mg–Mg": 3.58}, "lowest_mixture_of_other_formulas": [{"formula": "BaMgIn", "space_group": "P4/nmm", "share_of_atoms": 0.6, "formation_energy_eV_per_atom": -0.439, "structure_is_from": "Alexandria"}, {"formula": "Mg2Ni", "space_group": "P6_222", "share_of_atoms": 0.2, "formation_energy_eV_per_atom": -0.123, "structure_is_from": "the Materials Project"}, {"formula": "MgNi2", "space_group": "P6_3/mmc", "share_of_atoms": 0.2, "formation_energy_eV_per_atom": -0.167, "structure_is_from": "the Materials Project"}], "energy_above_that_mixture_meV_per_atom": 101}, "structure": {"cell": {"a": 5.061, "c": 4.996}, "sites": [["Ba", "1a", 0, 0, 0], ["Mg", "2e", 0, 0.5, 0.5], ["Ni", "1d", 0.5, 0.5, 0.5], ["In", "1c", 0.5, 0.5, 0]], "relaxed_in": "r²SCAN", "before_relaxation": {"source": "a calculated one from the Alexandria database", "space_group": "P4/mmm", "cell": {"a": 5.08, "c": 5.056}, "sites": [["Ba", "1a", 0, 0, 0], ["Mg", "2e", 0, 0.5, 0.5], ["Ni", "1d", 0.5, 0.5, 0.5], ["In", "1c", 0.5, 0.5, 0]]}}, "notes_on_the_results": {"notes": ["The formation energy is relative to bcc Ba, hcp Mg, ferromagnetic fcc Ni and tetragonal In."]}, "run_times": {"relaxation_and_ground_state": ["The learned potential PET-OMat, first guess at the structure, which DFT may not use (5 atoms): 9 s on 4 vCPUs (AMD EPYC).", "r²SCAN single point, 11 runs: from 8 s (5 atoms, 250 k-points, light settings) to 28 s (10 atoms, 128 k-points, spin-polarised, light settings) on 4 vCPUs (Intel Xeon), summing to 3.1 min.", "r²SCAN single point (20 atoms, 64 k-points, spin-polarised, light settings): 18 s on 16 vCPUs (Intel Xeon).", "r²SCAN relaxation, 2 runs (5 atoms, 288 k-points, 4 steps): 14 s and 22 s (spin-polarised) on 4 vCPUs (Intel Xeon).", "r²SCAN single point with band energies (5 atoms, 686 k-points, bands at 168 k-points, spin-polarised): 25 s on 16 vCPUs (Intel Xeon).", "Together these used 27 vCPU-minutes."]}}